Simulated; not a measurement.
{"formula": "K4SiSe4", "space_group": "P4_2/nmc", "property": "relaxed structure and formation energy", "method": {"name": "r²SCAN+rVV10", "program": "dft"}, "notes": ["A learned potential took the relaxation's first steps, and DFT finished it. No distortion of lower symmetry was looked for, except any that an order of spins or orbitals brings, so the crystal may be unstable against one.", "The hull is built from a list of measured and predicted phases of these elements, in the same method. Most of those were relaxed by a learned potential and then loosely by DFT, which in a few left the potential's cell as it was.", "The formation energy is relative to bcc K, diamond Si and trigonal Se.", "The gap in r²SCAN+rVV10 is typically 20 to 30% too narrow, by our tests."], "values": {"formation_energy_eV_per_atom": -1.252, "energy_above_hull_meV_per_atom": 20, "cohesive_energy_eV_per_atom": 3.4, "band_gap_eV": 2.67, "gap_is_direct": true, "least_direct_gap_eV": 2.67, "density_g_per_cm3": 2.95, "volume_Å3_per_atom": 31.32, "magnetic_order": "none", "dimensions_of_bonding": 3, "is_polar": false, "nearest_neighbours_Å": {"Si–Se": 2.29, "K–Se": 3.3}, "neighbours": {"K": "6 Se at 3.30 to 3.64 Å and 1 Si at 3.40 Å [KSe₆ octahedron, uneven bonds, angles 64 to 104°]", "Si": "4 Se at 2.29 Å [SiSe₄ tetrahedron]", "Se": "1 Si at 2.29 Å and 6 K at 3.30 to 3.64 Å"}, "lowest_mixture_of_other_formulas": [{"formula": "K3SiSe3", "space_group": "C2/m", "share_of_atoms": 0.778, "formation_energy_eV_per_atom": -1.243, "structure_is_by_analogy": true}, {"formula": "K2Se2", "space_group": "P-62m", "share_of_atoms": 0.222, "formation_energy_eV_per_atom": -1.11, "structure_is_from": "the Materials Project"}], "energy_above_that_mixture_meV_per_atom": -39}, "structure": {"origin_choice": 2, "cell": {"a": 9.059, "c": 6.869}, "sites": [["K", "8g", 0.25, 0.0232, 0.589], ["Si", "2a", 0.75, 0.25, 0.75], ["Se", "8g", 0.25, 0.5397, 0.0659]], "relaxed_in": "r²SCAN+rVV10", "before_relaxation": {"source": "a calculated one from the Alexandria database", "space_group": "P4_2/nmc", "origin_choice": 2, "cell": {"a": 9.191, "c": 7.061}, "sites": [["K", "8g", 0.25, 0.0206, 0.5924], ["Si", "2a", 0.75, 0.25, 0.75], ["Se", "8g", 0.25, 0.5411, 0.068]]}}, "notes_on_the_results": {"notes": ["The crystal lies 20 meV per atom above another structure of this formula, one built by analogy with a form of Cs₄SiSe₄, in space group P-43n. That structure has a formation energy of −1.272 eV per atom and 31.5 Å³ per atom, and is listed with 72 atoms in its primitive cell. On its own mesh of k-points, that structure's gap is 3.1 eV in r²SCAN+rVV10.", "The relaxed crystal is itself among the listed phases, one from Alexandria.", "No moments survive from a start with parallel spins.", "The band gap is direct, at Γ."], "on_the_method": {"known_error": "On compounds with a large volume per atom in our tests, it missed measured formation enthalpies by 0.06 eV per atom and volumes by 1.7% on average. Its competing phases and elements may have used any of our builds. Put on one zero, their energies agreed within 0.13 meV per atom in nine of ten, but about one magnetic run in fifty ended in another state."}}, "run_times": {"relaxation_and_ground_state": ["The learned potential PET-MAD, first guess at the structure, which DFT may not use (18 atoms): 17 s on 4 vCPUs (Intel Xeon).", "r²SCAN+rVV10 single point, 2 runs (18 atoms): 28 s (16 k-points, spin-polarised) and 42 s (72 k-points) on 4 vCPUs (Intel Xeon).", "r²SCAN+rVV10 relaxation (18 atoms, 16 k-points, 5 steps): 10 s on 16 vCPUs (Intel Xeon).", "r²SCAN+rVV10 single point with band energies (18 atoms, 16 k-points, bands at 27 k-points): 12 s on 16 vCPUs (Intel Xeon).", "r²SCAN+rVV10 single point with band energies (18 atoms, 16 k-points, bands at 7 k-points): 16 s on 4 vCPUs (Intel Xeon).", "Together these used 13 vCPU-minutes."]}}